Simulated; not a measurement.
{"formula": "Ti3Ta3B4", "space_group": "Amm2", "property": "relaxed structure and formation energy", "method": {"name": "r²SCAN", "program": "dft", "known_error": "On alloys and other crystals with few anions or none in our tests, it missed measured formation enthalpies by 0.05 eV per atom and volumes by 1.5% on average. Its competing phases and elements may have used any of our builds. Put on one zero, their energies agreed within 0.13 meV per atom in nine of ten, but about one magnetic run in fifty ended in another state."}, "notes": ["A learned potential took the relaxation's first steps, and DFT finished it. No distortion of lower symmetry was looked for, except any that an order of spins or orbitals brings, so the crystal may be unstable against one.", "The values with spin–orbit coupling rest on a further run, with no atom moved and the spins started along c. All the others leave it out.", "The hull is built from a list of measured and predicted phases of these elements, in the same method. Most of those were relaxed by a learned potential and then loosely by DFT, which in a few left the potential's cell as it was.", "In our tests the cohesive energies of 22 transition metals missed by 0.4 eV per atom on average, and a compound carries its elements' errors in proportion.", "The states at the Fermi level are averaged over about 0.1 eV.", "A label such as Ti1 counts that element's sites, in the structure's order.", "The formation energy is relative to ω-Ti (lower in r²SCAN than its usual form), bcc Ta and α-rhombohedral B.", "Our list of phases has no other structure of this formula, so none was compared."], "caution": "Some of these results are doubtful; see the notes after them.", "structure": {"cell": {"a": 3.233, "b": 8.587, "c": 8.68}, "sites": [["Ti", "2a", 0, 0, 0], ["Ti", "4e", 0.5, 0.2482, 0.0718], ["Ta", "2a", 0, 0, 0.643], ["Ta", "4d", 0, 0.18, 0.3222], ["B", "2b", 0.5, 0, 0.2158], ["B", "2b", 0.5, 0, 0.4303], ["B", "4e", 0.5, 0.1059, 0.8214]], "relaxed_in": "r²SCAN", "before_relaxation": {"source": "a calculated one from the Alexandria database", "space_group": "Amm2", "cell": {"a": 3.249, "b": 8.617, "c": 8.704}, "sites": [["Ti", "2a", 0, 0, 0], ["Ti", "4e", 0.5, 0.2478, 0.0712], ["Ta", "2a", 0, 0, 0.6426], ["Ta", "4d", 0, 0.1802, 0.3219], ["B", "2b", 0.5, 0, 0.2162], ["B", "2b", 0.5, 0, 0.4298], ["B", "4e", 0.5, 0.1056, 0.8213]]}}, "values": {"formation_energy_eV_per_atom": -0.705, "energy_above_hull_meV_per_atom": 27, "cohesive_energy_eV_per_atom": 6.97, "band_gap_eV": 0.0, "states_at_fermi_level_per_eV_per_atom": 0.78, "unenhanced_sommerfeld_coefficient_mJ_per_K2_per_mol_of_atoms": 1.83, "density_g_per_cm3": 10.05, "volume_Å3_per_atom": 12.05, "magnetic_order": "ferromagnetic", "kind_of_order_is_decided_in_this_method": false, "net_moment_μB_per_formula_unit": 0.44, "formation_energy_with_spin_orbit_eV_per_atom": -0.705, "band_gap_with_spin_orbit_eV": 0.0, "dimensions_of_bonding": 3, "is_polar": true, "nearest_neighbours_Å": {"B–B": 1.82, "Ta–B": 2.42, "Ti–B": 2.42}, "neighbours": {"Ti1": "6 B (4 at 2.42 and 2 at 2.47 Å), 6 Ti (4 at 2.75 and 2 at 3.23 Å) and 5 Ta (1 at 3.10, 2 at 3.15 and 2 at 3.20 Å)", "Ti2": "4 B (1 at 2.47, 2 at 2.49 and 1 at 2.50 Å), 4 Ti (2 at 2.75 and 2 at 3.23 Å) and 6 Ta at 2.77 Å", "Ta1": "6 B (4 at 2.42 and 2 at 2.45 Å), 5 Ti (4 at 2.77 and 1 at 3.10 Å) and 6 Ta (2 at 3.16, 2 at 3.18 and 2 at 3.23 Å)", "Ta2": "6 B (2 at 2.42, 2 at 2.43 and 2 at 2.45 Å), 6 Ti (4 at 2.77, 1 at 3.15 and 1 at 3.20 Å) and 5 Ta at 3.09 to 3.23 Å", "B1 and B3": "1 B at 1.82 to 1.86 Å, 4 Ta at 2.42 to 2.45 Å and 4 Ti at 2.42 to 2.50 Å", "B2": "1 B at 1.86 Å, 6 Ta (4 at 2.43 and 2 at 2.45 Å) and 2 Ti at 2.49 Å"}, "lowest_mixture_of_other_formulas": [{"formula": "TiTaB2", "space_group": "Amm2", "share_of_atoms": 0.6, "formation_energy_eV_per_atom": -0.912, "structure_is_by_analogy": true}, {"formula": "Ta3B2", "space_group": "P4/mbm", "share_of_atoms": 0.25, "formation_energy_eV_per_atom": -0.741, "structure_is_from": "the Materials Project"}, {"formula": "Ti", "share_of_atoms": 0.15}], "energy_above_that_mixture_meV_per_atom": 27}, "notes_on_the_results": {"notes": ["The relaxed crystal is itself among the listed phases, one from Alexandria.", "The magnetic order is undecided, since the lowest states are too close to rank with confidence. DFT often gives a metal weak moments that the real one lacks, so this one's may not be real.", "Its states at the Fermi level have no value with spin–orbit coupling, since the ground state and the further runs with it and without it don't all have the same net moment, which may or may not be the coupling's doing."]}, "run_times": {"relaxation_and_ground_state": ["The learned potential PET-MAD, first guess at the structure, which DFT may not use (10 atoms): 11 s on 4 vCPUs (AMD EPYC).", "r²SCAN single point, 8 runs (10 atoms): from 9 s (256 k-points, light settings) to 26 s (252 k-points, spin-polarised, light settings) on 4 vCPUs (AMD EPYC), summing to 2.4 min.", "r²SCAN single point, 7 runs (spin-polarised): from 16 s (20 atoms, 126 k-points, light settings) to 28 s (10 atoms, 704 k-points) on 16 vCPUs (AMD EPYC), summing to 2.5 min.", "r²SCAN relaxation, 2 runs (10 atoms, 288 k-points, spin-polarised, 7 steps): 26 to 28 s each on 16 vCPUs (AMD EPYC).", "r²SCAN single point with band energies (10 atoms, 704 k-points, bands at 283 k-points, spin-polarised): 30 s on 16 vCPUs (AMD EPYC).", "r²SCAN single point with density of states (10 atoms, 225 k-points, 1,800-point k-mesh for the density of states, spin-polarised): 15 s on 16 vCPUs (AMD EPYC).", "r²SCAN+SOC single point with density of states (10 atoms, 225 k-points, 1,800-point k-mesh for the density of states): 48 s on 16 vCPUs (AMD EPYC).", "Together these used 90 vCPU-minutes."]}}